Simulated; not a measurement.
{"material": "amorphous SiO₂/largely crystalline HfO₂ with an oxide layer of 75% Ba and 25% Y", "family": "dipole layers between amorphous silica and largely crystalline hafnia", "design": {"dopant": "Ba", "codopant": "Y", "share": 25}, "added_cations_1e14_per_cm2": {"Ba": 5.44, "Y": 1.81}, "method": "Learned potentials made this structure. NEP89 quenched the two films, and PET-MAD relaxed them, and then, with every mass set to 25 u, melted the middle of the stack at 5000 K, held it at 3200 K for 4.5 ps, cooled it to 1400 K in 9 ps and then to 100 K, and relaxed it. r²SCAN at 500 eV (PAW, Γ point, dipole correction) then relaxed it for up to 12 steps, towards 0.12 eV/Å. Atoms tagged 0 stayed where the potentials put them, and those tagged 2 moved as one body. The undoped stacks' and crystalline oxides' values were calculated beforehand in the DFT code, with the same PAW files. A threshold shift is the vacuum step of a blank, which is the same stack with a layer of HfO₂, less this stack's.", "check_against_measurements": "This method missed its check: for six elements, differences between mean shifts were 0.32 V off, where 0.25 was allowed and predicting no change gives 0.44. That supports a large change's direction, and not its size. The other quantities are unchecked. No measured shift was compared for Ba. Measured with Y alone, in other stacks: −0.14 V for 0.1 nm of its oxide, and −0.22 V for 0.7 nm (Zheng et al., IEEE Transactions on Electron Devices, 2022).", "limits": "There is no silicon channel, gate metal or fixed charge, and the layer was put at the interface by hand. The potentials have no explicit long-range electrostatics. PET-MAD's energies favour large dipoles more than r²SCAN's do, so it probably exaggerates differences between layers. The slab's free faces can set its gap. The melt's height is fixed by an assumed volume for each oxide, which the added thickness mostly repeats.", "note": "This is one small glass. Its step scatters from glass to glass by 0.6 to 1.2 V, depending on the layer, so only the mean of many is a prediction. A state's shares are as the DFT code divides it among the atoms, and another division would give other shares.", "zero_of_the_shifts": "The blank only adds HfO₂ to HfO₂, which should shift nothing, yet its vacuum step lies 0.26 ± 0.05 V from that of the stack with no layer, for an unknown cause. So the zero of these shifts is unsure by about that much, and those from the blank were mostly more negative than the measured ones.", "threshold_shift_of_all_cells_V": {"mean": -1.22, "standard_error": 0.086, "cells": 128, "mean_from_the_stack_with_no_layer": -0.955}, "r2SCAN": {"vacuum_step_hafnia_less_silica_eV": -1.184, "slab_gap_eV": 4.313, "highest_filled_state_shares": {"Si": 0.0, "O": 0.95, "Hf": 0.03, "Y": 0.01, "Ba": 0.01}, "lowest_empty_state_shares": {"Si": 0.0, "O": 0.4, "Hf": 0.6, "Y": 0.0, "Ba": 0.0}, "threshold_shift_V": -0.594, "largest_force_left_eV_per_angstrom": 0.107, "dopants": {"Ba": {"effective_coordination_number": 5.63, "oxygen_bond_angstrom": 2.76, "share_of_its_oxygens_on_Si": 0.73, "share_of_its_oxygens_on_Hf": 0.33}, "Y": {"effective_coordination_number": 5.7, "oxygen_bond_angstrom": 2.279, "share_of_its_oxygens_on_Si": 0.42, "share_of_its_oxygens_on_Hf": 0.58}}, "Si_O_Si_bridges": 41, "oxygens_on_one_Si": 14, "O_O_bonds": 0}, "structure_from_the_learned_potentials": {"cell_angstrom": [10.5, 10.5, 30.0], "elements": "Si O O Si O O O O O O O O O O Si O O O O Si O Si O Si O O O Si O O Si O Si Si O O O O O Si O O Si Si Si Si Si O O O O O O Si Si O O O Si Si Si Si O O O O O O Si Si O O O O O Hf O O Hf Hf O O O Hf Hf O Hf O Hf O O Hf O O O O O O O O O O Hf Hf O Hf O Hf Hf Hf O O Hf O O O O O O O O Hf O O O O O O Hf O O Hf O Hf Hf O Hf O Hf Hf Hf O O O O Y Ba O Ba Ba O Ba Ba O O O O O Ba O Y", "tags": "01100000110010110111111101010010011001101110101111100110110000110000011012222112121222122211122222122121112111112111221112112121122211112221212211111111111111111", "positions_angstrom": [[5.218, 5.362, 8.161], [4.681, 3.763, 13.749], [8.71, 3.707, 9.698], [4.324, 3.213, 6.272], [1.137, 1.319, 6.088], [6.629, 0.207, 6.291], [0.399, 10.289, 8.242], [4.559, 6.758, 7.602], [0.126, 5.634, 10.12], [2.62, 1.851, 14.073], [2.836, 3.386, 5.631], [2.194, 7.564, 6.818], [0.862, 8.224, 10.144], [7.838, 1.337, 8.408], [1.558, 2.118, 9.397], [8.062, 6.189, 9.912], [4.456, 1.588, 6.401], [9.055, 9.426, 9.886], [5.06, 1.642, 15.244], [0.636, 9.006, 15.475], [5.508, 5.423, 9.734], [3.915, 10.266, 9.366], [4.93, 8.386, 12.789], [6.222, 0.948, 14.104], [0.028, 6.51, 5.67], [1.581, 8.03, 14.518], [10.154, 7.907, 7.823], [1.076, 6.729, 10.933], [5.563, 3.87, 5.396], [4.366, 4.037, 7.695], [1.698, 1.581, 15.472], [4.326, 9.26, 6.45], [7.028, 4.199, 6.098], [9.232, 5.227, 9.321], [0.354, 6.983, 12.412], [3.38, 8.829, 8.814], [7.637, 2.713, 6.306], [4.517, 10.012, 10.849], [1.712, 2.71, 10.859], [1.472, 2.885, 6.367], [10.201, 6.06, 14.791], [7.178, 9.743, 11.815], [5.682, 9.011, 11.506], [0.607, 7.782, 6.5], [0.953, 6.537, 13.917], [0.201, 0.11, 6.621], [8.647, 10.301, 11.239], [7.342, 2.113, 14.138], [1.589, 10.414, 15.448], [9.707, 9.204, 14.845], [6.085, 7.893, 10.386], [1.792, 2.91, 7.958], [9.182, 0.542, 6.31], [6.568, 6.34, 10.603], [8.824, 2.088, 9.477], [9.522, 5.233, 7.72], [8.354, 1.402, 10.873], [2.642, 0.794, 9.413], [10.381, 8.952, 9.056], [7.81, 1.194, 6.806], [5.103, 0.162, 6.843], [3.623, 8.076, 7.389], [10.408, 1.867, 9.289], [9.934, 10.417, 12.184], [5.194, 0.178, 8.45], [0.514, 9.245, 5.786], [6.644, 5.122, 7.393], [0.252, 3.848, 5.894], [9.777, 5.136, 6.132], [4.194, 2.257, 13.914], [2.623, 6.551, 11.23], [8.309, 4.967, 5.41], [4.043, 7.609, 17.588], [5.457, 8.474, 22.779], [5.458, 5.755, 22.594], [1.96, 7.009, 24.176], [1.959, 5.756, 22.594], [4.779, 4.058, 16.637], [0.248, 8.731, 18.972], [5.455, 1.754, 24.168], [7.349, 1.716, 20.291], [3.705, 0.461, 24.532], [3.761, 4.558, 20.986], [7.206, 9.592, 23.065], [0.207, 4.347, 23.082], [1.954, 3.229, 22.786], [3.529, 8.577, 19.228], [7.203, 2.901, 24.602], [8.954, 1.754, 24.17], [8.956, 3.232, 22.789], [6.819, 7.628, 17.369], [5.43, 6.187, 16.853], [6.42, 5.962, 12.149], [7.206, 8.156, 24.598], [1.95, 0.505, 22.581], [8.961, 5.76, 22.601], [8.953, 0.507, 22.582], [1.959, 8.476, 22.778], [8.884, 9.95, 18.736], [0.204, 2.901, 24.604], [5.455, 0.503, 22.58], [8.823, 4.611, 18.809], [3.706, 4.344, 23.075], [1.777, 0.774, 20.45], [0.014, 1.694, 20.088], [5.417, 5.802, 20.563], [3.708, 8.158, 24.597], [2.112, 5.608, 20.343], [6.358, 3.515, 15.5], [8.856, 5.714, 20.394], [7.014, 7.038, 20.376], [7.03, 5.319, 15.742], [5.457, 7.008, 24.177], [3.892, 7.104, 20.498], [3.716, 10.078, 20.875], [2.322, 4.69, 18.563], [7.203, 0.459, 24.537], [3.71, 5.712, 24.549], [0.529, 8.533, 17.007], [1.982, 9.953, 18.898], [0.258, 2.243, 15.258], [3.708, 9.592, 23.061], [7.166, 4.544, 20.964], [7.216, 9.757, 20.904], [7.208, 5.713, 24.555], [2.743, 2.225, 19.748], [8.958, 8.479, 22.787], [0.136, 9.69, 20.895], [8.968, 0.592, 20.493], [5.457, 3.228, 22.783], [0.215, 5.713, 24.558], [1.953, 1.754, 24.169], [7.484, 2.721, 16.89], [5.563, 0.561, 20.345], [7.356, 8.478, 19.068], [1.633, 7.398, 19.499], [0.208, 9.594, 23.063], [0.202, 0.459, 24.538], [8.96, 7.011, 24.183], [3.56, 3.143, 18.162], [7.206, 4.346, 23.08], [5.476, 9.534, 19.0], [3.704, 2.902, 24.598], [0.212, 8.157, 24.597], [2.183, 5.538, 13.838], [7.009, 3.375, 18.906], [4.264, 9.126, 15.445], [2.472, 2.16, 16.763], [7.846, 7.387, 14.213], [8.707, 0.612, 16.154], [5.015, 1.154, 12.96], [1.904, 9.72, 12.184], [10.486, 4.568, 16.882], [6.654, 10.052, 14.704], [5.15, 2.023, 18.964], [9.266, 7.407, 19.327], [4.831, 6.72, 15.033], [5.53, 5.086, 18.732], [10.381, 2.789, 12.524], [0.244, 4.991, 20.881], [4.202, 6.013, 13.018]]}, "structure_after_r2SCAN": {"cell_angstrom": [10.5, 10.5, 30.0], "elements": "Si O O Si O O O O O O O O O O Si O O O O Si O Si O Si O O O Si O O Si O Si Si O O O O O Si O O Si Si Si Si Si O O O O O O Si Si O O O Si Si Si Si O O O O O O Si Si O O O O O Hf O O Hf Hf O O O Hf Hf O Hf O Hf O O Hf O O O O O O O O O O Hf Hf O Hf O Hf Hf Hf O O Hf O O O O O O O O Hf O O O O O O Hf O O Hf O Hf Hf O Hf O Hf Hf Hf O O O O Y Ba O Ba Ba O Ba Ba O O O O O Ba O Y", "tags": "01100000110010110111111101010010011001101110101111100110110000110000011012222112121222122211122222122121112111112111221112112121122211112221212211111111111111111", "positions_angstrom": [[5.218, 5.362, 8.161], [4.664, 3.785, 13.534], [8.722, 3.702, 9.693], [4.324, 3.213, 6.272], [1.137, 1.319, 6.088], [6.629, 0.207, 6.291], [0.399, 10.289, 8.242], [4.559, 6.758, 7.602], [0.146, 5.62, 10.074], [2.632, 1.851, 13.904], [2.836, 3.386, 5.631], [2.194, 7.564, 6.818], [0.868, 8.229, 10.126], [7.838, 1.337, 8.408], [1.579, 2.133, 9.403], [8.077, 6.184, 9.892], [4.456, 1.588, 6.401], [9.052, 9.421, 9.874], [5.076, 1.698, 15.054], [0.697, 8.999, 15.342], [5.511, 5.414, 9.732], [3.914, 10.269, 9.355], [4.941, 8.377, 12.734], [6.228, 0.983, 13.929], [0.028, 6.51, 5.67], [1.604, 8.026, 14.346], [10.154, 7.907, 7.823], [1.068, 6.73, 10.886], [5.563, 3.87, 5.396], [4.366, 4.037, 7.695], [1.747, 1.586, 15.32], [4.326, 9.26, 6.45], [7.028, 4.199, 6.098], [9.24, 5.217, 9.311], [0.306, 6.949, 12.335], [3.38, 8.829, 8.814], [7.637, 2.713, 6.306], [4.529, 9.992, 10.819], [1.777, 2.761, 10.839], [1.472, 2.885, 6.367], [10.196, 6.098, 14.736], [7.178, 9.736, 11.773], [5.696, 8.995, 11.458], [0.607, 7.782, 6.5], [0.935, 6.527, 13.826], [0.201, 0.11, 6.621], [8.65, 10.304, 11.222], [7.349, 2.148, 13.916], [1.64, 10.418, 15.284], [9.738, 9.204, 14.794], [6.108, 7.882, 10.341], [1.792, 2.91, 7.958], [9.182, 0.542, 6.31], [6.586, 6.331, 10.579], [8.828, 2.083, 9.481], [9.522, 5.233, 7.72], [8.337, 1.397, 10.863], [2.642, 0.792, 9.415], [10.381, 8.952, 9.056], [7.81, 1.194, 6.806], [5.103, 0.162, 6.843], [3.623, 8.076, 7.389], [10.424, 1.859, 9.348], [9.939, 10.43, 12.159], [5.194, 0.178, 8.45], [0.514, 9.245, 5.786], [6.644, 5.122, 7.393], [0.252, 3.848, 5.894], [9.777, 5.136, 6.132], [4.198, 2.278, 13.719], [2.616, 6.574, 11.185], [8.309, 4.967, 5.41], [4.116, 7.618, 17.445], [5.573, 8.506, 22.56], [5.574, 5.787, 22.375], [2.076, 7.042, 23.957], [2.075, 5.788, 22.375], [4.8, 4.089, 16.394], [0.354, 8.736, 18.781], [5.571, 1.786, 23.948], [7.47, 1.72, 20.031], [3.821, 0.493, 24.313], [3.87, 4.568, 20.775], [7.322, 9.624, 22.845], [0.323, 4.379, 22.863], [2.07, 3.261, 22.566], [3.622, 8.598, 19.072], [7.319, 2.933, 24.383], [9.07, 1.786, 23.951], [9.072, 3.264, 22.57], [6.881, 7.633, 17.142], [5.443, 6.183, 16.672], [6.455, 5.967, 12.124], [7.322, 8.188, 24.379], [2.066, 0.538, 22.362], [9.076, 5.792, 22.381], [9.069, 0.539, 22.362], [2.074, 8.508, 22.559], [9.001, 9.952, 18.5], [0.32, 2.933, 24.384], [5.571, 0.535, 22.361], [8.915, 4.644, 18.579], [3.822, 4.376, 22.855], [1.884, 0.8, 20.233], [0.12, 1.707, 19.87], [5.523, 5.807, 20.348], [3.824, 8.19, 24.378], [2.224, 5.631, 20.15], [6.383, 3.567, 15.255], [8.958, 5.726, 20.17], [7.103, 7.038, 20.101], [7.019, 5.373, 15.518], [5.573, 7.04, 23.958], [4.012, 7.123, 20.325], [3.831, 10.101, 20.668], [2.436, 4.728, 18.361], [7.319, 0.492, 24.318], [3.826, 5.745, 24.33], [0.7, 8.463, 16.848], [2.086, 9.978, 18.691], [0.308, 2.255, 15.119], [3.823, 9.624, 22.841], [7.269, 4.561, 20.741], [7.334, 9.767, 20.679], [7.324, 5.745, 24.335], [2.858, 2.256, 19.561], [9.074, 8.511, 22.567], [0.246, 9.713, 20.684], [9.08, 0.591, 20.266], [5.573, 3.26, 22.564], [0.331, 5.745, 24.338], [2.069, 1.786, 23.95], [7.493, 2.776, 16.648], [5.681, 0.574, 20.122], [7.46, 8.486, 18.818], [1.744, 7.43, 19.351], [0.324, 9.626, 22.843], [0.318, 0.491, 24.318], [9.076, 7.043, 23.964], [3.676, 3.177, 17.973], [7.322, 4.378, 22.86], [5.584, 9.556, 18.786], [3.82, 2.934, 24.379], [0.327, 8.189, 24.377], [2.128, 5.482, 13.739], [7.111, 3.391, 18.681], [4.304, 9.15, 15.333], [2.54, 2.174, 16.594], [7.861, 7.447, 14.124], [8.742, 0.688, 15.962], [5.027, 1.178, 12.777], [1.922, 9.75, 12.129], [10.688, 4.59, 16.744], [6.659, 10.107, 14.574], [5.254, 2.029, 18.738], [9.375, 7.42, 19.128], [4.742, 6.72, 14.905], [5.553, 5.033, 18.524], [10.387, 2.865, 12.449], [0.352, 5.008, 20.659], [4.169, 5.99, 12.907]]}, "run_times": ["melt and quench of 2 cells with the learned potential PET-MAD, 64 runs (161 atoms): 1,936 to 6,638 s each on 4 vCPUs (AMD EPYC, Intel Xeon).", "r²SCAN relaxation, 128 runs (161 atoms): 107 to 960 s each on 16 vCPUs (AMD EPYC, Intel Xeon).", "HSE06 single point, 4 runs (161 atoms): 423 to 945 s each on 16 vCPUs (AMD EPYC, Intel Xeon)."]}